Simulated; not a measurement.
{"formula": "Ca2CuO3", "space_group": "Immm", "property": "electric field gradients and quadrupole couplings", "method": {"name": "r²SCAN", "program": "dft", "known_error": "In our tests on 74 crystals, none a known magnet or with a U, 83 quadrupole couplings lay typically 10% from the measured ones, but small ones can be far off, and in four salts with nearly degenerate d orbitals Fe's Mössbauer splittings were mostly 1.6 to 3 times too large."}, "notes": ["The gradients are for atoms at rest. Vzz is the tensor's principal value of largest size. A coupling is the size of eQVzz/h, for the isotope's tabulated quadrupole moment Q (Stone, IAEA, INDC(NDS)-0833, 2021). A site's number counts its element's sites in the structure's order.", "The gradients are those of the magnetic state, whose order, uneven filling of the orbitals or slight distortion can give a site a gradient or an asymmetry that the structure's symmetry forbids. Where it makes a site's atoms differ, the largest is given. An NQR line leaves out the hyperfine field of that order, which would split it.", "The remaining notes are on the crystal's structure and ground state.", "r²SCAN can choose the wrong magnetic order, or give one to a crystal that really has none."], "caution": "The crystal's structure or ground state is in some doubt; see the notes after the results.", "values": {"sites": {"Ca": {"Vzz_1e21_V_per_m2": -0.87, "asymmetry": 0.04, "isotope": "43Ca", "quadrupole_coupling_size_MHz": 0.86, "highest_NQR_line_MHz": 0.184}, "Cu": {"Vzz_1e21_V_per_m2": 2.36, "asymmetry": 0.09, "Vzz_axis": "along a", "isotope": "63Cu", "quadrupole_coupling_size_MHz": 12.5, "highest_NQR_line_MHz": 6.28}, "O1": {"Vzz_1e21_V_per_m2": 10.8, "asymmetry": 0.52, "isotope": "17O", "quadrupole_coupling_size_MHz": 6.68, "highest_NQR_line_MHz": 1.91}, "O2": {"Vzz_1e21_V_per_m2": 5.73, "asymmetry": 0.21, "isotope": "17O", "quadrupole_coupling_size_MHz": 3.54, "highest_NQR_line_MHz": 1.05}}}, "structure": {"cell": {"a": 3.248, "b": 3.774, "c": 12.141}, "sites": [["Ca", "4i", 0, 0, 0.3504], ["Cu", "2a", 0, 0, 0], ["O", "2d", 0.5, 0, 0.5], ["O", "4i", 0, 0, 0.1604]], "relaxed_in": "r²SCAN", "starting_structure": "a measured one from the Crystallography Open Database"}, "ground_state": {"method": "r²SCAN", "program": "dft", "energy_above_hull_meV_per_atom": 0, "magnetic_order": "antiferromagnetic"}, "notes_on_the_results": {"notes": ["By Löwdin's projections, Cu's d orbitals hold 9.34 electrons, and dxy + dx²−y² − (dxz + dyz)/2 − dz² is −0.42, with z along the axis of Vzz. These counts move charge from anions to cations, so they compare only between sites with like neighbours, and to about 0.03 electron. A positive imbalance makes Vzz more positive, but uneven p orbitals, which aren't counted, often outweigh it.", "The remaining notes are on the crystal's structure and ground state.", "Without a U, the gap in r²SCAN of a compound with moments on an open d shell can be several times too narrow."]}, "run_times": {"this_property": ["r²SCAN single point with electric field gradients (12 atoms, 288 k-points, spin-polarised): 18 s on 16 vCPUs (AMD EPYC).", "r²SCAN single point (12 atoms, 288 k-points, spin-polarised): 10 s on 16 vCPUs (AMD EPYC).", "Together these used 7.5 vCPU-minutes."]}}